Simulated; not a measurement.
{"title": "HF breaking the Ge–Si back bond of (*Si)₂GeF₂, on Si₀.₅Ge₀.₅(100)-(2×1), with one H on each dimer atom (after 1 HF), at site 3", "sort": "cleavage of a back bond", "process": "chemical etching, by neutral molecules or atoms in a vacuum, with no ions, light or solvent", "equation": "(*Si)₂GeF₂ + HF(g) → (*Si)GeF₃ + *SiH", "notation": "A star marks an atom that is bound to the rest of the solid, a dot a dangling bond, and (g) one molecule or atom in the gas.", "surface": "Si₀.₅Ge₀.₅(100)-(2×1), with one H on each dimer atom. On the reacting Ge atom, F took the place of H. The surface had already been through (*Si)₂(*SiH)GeF + HF(g) → (*Si)₂GeF₂ + *SiH₂. Each earlier step gave the lowest such product that a search found, whatever its barrier.", "molecules": ["HF, hydrogen fluoride"], "series": [{"series": "A molecule breaks one of a surface atom's bonds (the etchant: HF; the surface: Si₀.₅Ge₀.₅(100)-(2×1), with one H on each dimer atom; the site: 3; the bond: to *Si (a back bond); the atom's end groups: F₂; the atom's bonds to the solid: 2; the earlier steps: 1 × HF)", "what_changes": "the proton's relay", "here": "none"}, {"series": "A molecule breaks one of a surface atom's bonds (the etchant: HF; the proton's relay: none; the atom's end groups: F₂; the atom's bonds to the solid: 2; the earlier steps: 1 × HF; the kind of bond: one to the solid)", "what_changes": "the surface and its site, and where an atom has unlike bonds the one that breaks", "here": "Si₀.₅Ge₀.₅(100)-(2×1), with one H on each dimer atom; site 3; (*Si)₂GeF₂; bond to *Si (a back bond)"}, {"series": "A molecule breaks one of a surface atom's bonds (the etchant: HF; the proton's relay: none; the surface: Si₀.₅Ge₀.₅(100)-(2×1), with one H on each dimer atom; the site: 3; the atom's end groups at first: F; the kind of bond: one to the solid; the earlier steps' gas: HF)", "what_changes": "the number of earlier steps on that atom, and where an atom has unlike bonds the one that breaks", "here": "1, (*Si)₂GeF₂, bond to *Si (a back bond)"}], "method": {"slab": "The slab was cut from the bulk crystal, with 7 atomic layers and an H-capped back. The lowest 2 layers and their H are held. For this record DFT relaxed all but the 32 held atoms of the slab's 82 (Ge₂₈Si₂₈H₂₄F₂), in a periodic cell of 11.07 by 11.07 Å at 90° (1.22 nm²) that is 25 Å high.", "dft": "Plane-wave PAW DFT, with a cutoff of 570 eV (around which the plane waves fade out), a 2×2 mesh of k-points shifted from Γ by 0.5 and 0.5 of a step, Gaussian smearing of 0.01 eV and a dipole correction. Each gas is one molecule in a box, at the same cutoff. Structures were converged on r²SCAN+rVV10's own forces, to 0.03 eV/Å unless a doubt says otherwise, by our optimiser, in which a learned potential only chooses the next point. Each energy is then a single point with a search for lower electronic states, magnetic ones included. The values in HSE06-D3(BJ), rev-vdW-DF2, RPBE and ωB97M-V are such single points on r²SCAN+rVV10's structures, and not those methods' own minima or saddles. RPBE has no dispersion term, so can put a state that dispersion binds, as it does a large adsorbed molecule, far too high.", "search": "Paths were searched with the potential PET-MAD (PET-MAD-S 1.6, learned from r²SCAN without spin), with D3(BJ) added. From 2 choices of reacting atoms it relaxed 96 poses with the bonds half made, tried to climb from 2 of them to saddles, and drove the bonds from 10 other starts, and found 11 paths, repeats included. 2 of the lowest paths were then tried in DFT. The record gives one that runs downhill from the gas if there is one, and otherwise the lowest, preferring those without side reactions. Each saddle has a negative curvature in DFT, and was followed down on both sides. A lower path, or another reaction altogether, may exist. Any barrier between the gas and the path's start wasn't searched for in DFT. Beside those counts, a second search from 22 new starts, with another learned potential, offered DFT one further path. The path that is given came from it. The lowest product was also sought by a second search, from new starts.", "clusters": "A value “on a cluster” is the slab's in ωB97M-V, plus the named method's less ωB97M-V's on H13F3GeSi5, which is cut from each structure around the reacting atoms, with H on its 11 cut bonds. A gas is its own cluster. Those runs are the DFT code's, all-electron and scalar-relativistic, with the functionals in x2c-TZVPPall with added diffuse functions, and with no counterpoise correction. CCSD(T) is on restricted Hartree–Fock orbitals, with a frozen core and frozen natural orbitals, in x2c-TZVPPall, and MP2 adds the step to x2c-QZVPPall with diffuse functions, without extrapolating. Whatever the cluster leaves out, such as most of a molecule's binding by dispersion, stays the hybrid's. As a test of the cut, the change from r²SCAN+rVV10 to ωB97M-V in the barrier differs by 0.00 eV between cluster and slab, or 0% of that value.", "zero_point_terms": "They are harmonic, from the vibrations of 11 atoms at and around the reacting bonds, with all the others held.", "warnings": "The optimiser's points go through the program's interface for dynamics, which can warn of a trajectory's energy whenever the search jumps to an unrelated structure. A real change of electronic state at a given structure shows against its single point, and is then listed as a doubt."}, "known_errors": ["Where 17 saddles from the same search were set against experiments, mostly for small molecules on silicon and metals, r²SCAN+rVV10's energy from the gas was off by 0.38 eV on average (70% of their mean size), and too low in 16. Against seven measured activation energies of eliminations from silanes, halodisilanes and germanes in the gas, r²SCAN+rVV10 with zero-point terms was off by 0.18 eV on average (8%), and missed our mark on the changes between like reactions (0.28 eV off, or about 100% of their mean size). On those molecules ωB97M-V (7%) and CCSD(T) (5%) met our marks. The highest step of one atom's removal didn't predict the measured activation energies of eight whole etches of Si and SiO₂, and missed our mark. Three of those, all by halogens or their atoms, had a stage for which no path to a stable product was found, and the other five were off by 0.8 eV on average (about 80%).", "In a random 44 steps with a whole barrier, a harder search from another seed moved that by a mean 0.04 eV (3%), and lowered no highest saddle by over 0.05 eV, but in two it found only a barrier 0.3 or 0.5 eV (5 or 48%) higher. Of eight with a partial or stray path, it lowered one by 1.05 eV (75% of those barriers' mean). Of 11 with no barrier, it gave a saddle in one. ", "Energies are electronic ones, extrapolated to no smearing, with no zero-point, thermal or entropy terms and no spin–orbit coupling. They hold for this slab and coverage, and the slab's size wasn't varied for this case.", "A surface that earlier steps prepared may not be in its lowest form. "], "doubts": ["The alloy is one random arrangement, with each layer half Ge and every dimer Si–Ge, whereas Ge gathers at a real face."], "reacting_bonds": {"mechanism_searched": "The reacting Ge atom gains F, and the Si atom from which it parts gains H.", "site_and_mechanism": "directly", "bonds_to_form": ["Ge50–F83", "Si42–H84"], "bonds_to_break": ["F83–H84", "Ge50–Si42"]}, "outcome": "One saddle was found on the path.", "values": [{"quantity": "barrier", "definition": "The energy of the saddle less that of the adsorbed complex. The path itself starts 0.30 eV above the latter, and no barrier between those two was calculated.", "eV": {"r²SCAN+rVV10": 1.89, "CCSD(T) on a cluster": 2.34, "HSE06-D3(BJ)": 2.09, "rev-vdW-DF2": 1.85, "RPBE": 1.9, "ωB97M-V": 2.21}, "agreement": "The slab's 4 methods with dispersion span 0.36 eV, or 19% of r²SCAN+rVV10's value.", "zero_point_term_to_add_eV": {"r²SCAN+rVV10": -0.15}}, {"quantity": "saddle's energy from the gas", "definition": "The energy of the saddle less that of the reactants apart. It's negative where the saddle lies below the gas's level.", "eV": {"r²SCAN+rVV10": 1.43, "CCSD(T) on a cluster": 1.93, "HSE06-D3(BJ)": 1.7, "rev-vdW-DF2": 1.45, "RPBE": 1.78, "ωB97M-V": 1.78}, "agreement": "The slab's 4 methods with dispersion agree on the sign, and span 0.35 eV, or 24% of r²SCAN+rVV10's value. RPBE, without dispersion, has the same sign as r²SCAN+rVV10.", "zero_point_term_to_add_eV": {"r²SCAN+rVV10": -0.08}}, {"quantity": "reverse barrier", "definition": "The energy of the saddle less that of the path's end.", "eV": {"r²SCAN+rVV10": 1.77, "CCSD(T) on a cluster": 2.19, "HSE06-D3(BJ)": 1.82, "rev-vdW-DF2": 1.66, "RPBE": 1.67, "ωB97M-V": 2.12}, "agreement": "The slab's 4 methods with dispersion span 0.46 eV, or 26% of r²SCAN+rVV10's value.", "zero_point_term_to_add_eV": {"r²SCAN+rVV10": -0.09}}, {"quantity": "adsorption energy", "definition": "The energy of the adsorbed complex less that of the reactants apart. It's negative where the gas binds, before it reacts. Only places near the reacting sites were searched.", "eV": {"r²SCAN+rVV10": -0.47, "CCSD(T) on a cluster": -0.41, "HSE06-D3(BJ)": -0.39, "rev-vdW-DF2": -0.4, "RPBE": -0.13, "ωB97M-V": -0.43}, "agreement": "The slab's 4 methods with dispersion agree on the sign, and span 0.08 eV, or 17% of r²SCAN+rVV10's value. RPBE, without dispersion, has the same sign as r²SCAN+rVV10.", "zero_point_term_to_add_eV": {"r²SCAN+rVV10": 0.08}}, {"quantity": "reaction energy", "definition": "The energy of the path's end less that of the reactants apart. It's negative where the step releases energy. The product is the minimum in which this path ends, and may not be the lowest.", "eV": {"r²SCAN+rVV10": -0.34, "CCSD(T) on a cluster": -0.27, "HSE06-D3(BJ)": -0.12, "rev-vdW-DF2": -0.21, "RPBE": 0.1, "ωB97M-V": -0.34}, "agreement": "The slab's 4 methods with dispersion agree on the sign, and span 0.22 eV, or 65% of r²SCAN+rVV10's value. RPBE, without dispersion, has the opposite sign to r²SCAN+rVV10.", "zero_point_term_to_add_eV": {"r²SCAN+rVV10": 0.02}}], "rate_constants": {"about": "log₁₀ of rates in s⁻¹ over one saddle at one site, by harmonic transition-state theory. Each takes its method's energies, and r²SCAN+rVV10's quantum vibrations of the atoms that the zero-point terms cover, with those under 50 cm⁻¹ raised to that. The spread is that of the methods with dispersion. It isn't the whole error, since tunnelling, other paths, anharmonic motion and the other atoms' entropy are left out. None is given where a barrier is too low for the theory, or from a molecule that the method binds by under 3kT. They haven't been checked against measurements, and aren't rates of growth or etching.", "tables": [{"of": "From the gas over the saddle. It's for a free site and an ideal gas at 1 Torr, and holds while adsorbed molecules mostly desorb again. None is given where they would mostly fill the site.", "rates": [{"celsius": 25, "log10_per_second": {"r²SCAN+rVV10": -19.7, "CCSD(T) on a cluster": -28.1, "HSE06-D3(BJ)": -24.3, "rev-vdW-DF2": -20.0, "RPBE": -25.5, "ωB97M-V": -25.6}, "spread_in_decades": 8.4}, {"celsius": 250, "log10_per_second": {"r²SCAN+rVV10": -10.0, "CCSD(T) on a cluster": -14.8, "HSE06-D3(BJ)": -12.6, "rev-vdW-DF2": -10.2, "RPBE": -13.3, "ωB97M-V": -13.3}, "spread_in_decades": 4.8}, {"celsius": 600, "log10_per_second": {"r²SCAN+rVV10": -4.7, "CCSD(T) on a cluster": -7.6, "HSE06-D3(BJ)": -6.2, "rev-vdW-DF2": -4.8, "RPBE": -6.7, "ωB97M-V": -6.7}, "spread_in_decades": 2.9}]}, {"of": "From the adsorbed complex over the saddle. The molecule can desorb instead, so this doesn't rank gases by how readily they react.", "rates": [{"celsius": 25, "log10_per_second": {"r²SCAN+rVV10": -17.1, "CCSD(T) on a cluster": -24.6, "HSE06-D3(BJ)": -20.4, "rev-vdW-DF2": -16.4, "RPBE": null, "ωB97M-V": -22.4}, "spread_in_decades": 8.2}, {"celsius": 250, "log10_per_second": {"r²SCAN+rVV10": -4.4, "CCSD(T) on a cluster": -8.6, "HSE06-D3(BJ)": -6.2, "rev-vdW-DF2": -4.0, "RPBE": null, "ωB97M-V": -7.4}, "spread_in_decades": 4.6}, {"celsius": 600, "log10_per_second": {"r²SCAN+rVV10": 2.4, "CCSD(T) on a cluster": -0.1, "HSE06-D3(BJ)": 1.3, "rev-vdW-DF2": 2.6, "RPBE": null, "ωB97M-V": 0.6}, "spread_in_decades": 2.7}]}, {"of": "Backwards from the path's end over the saddle.", "rates": [{"celsius": 25, "log10_per_second": {"r²SCAN+rVV10": -15.7, "CCSD(T) on a cluster": -23.0, "HSE06-D3(BJ)": -16.7, "rev-vdW-DF2": -13.9, "RPBE": -14.2, "ωB97M-V": -21.7}, "spread_in_decades": 9.1}, {"celsius": 250, "log10_per_second": {"r²SCAN+rVV10": -3.4, "CCSD(T) on a cluster": -7.5, "HSE06-D3(BJ)": -4.0, "rev-vdW-DF2": -2.4, "RPBE": -2.5, "ωB97M-V": -6.8}, "spread_in_decades": 5.1}, {"celsius": 600, "log10_per_second": {"r²SCAN+rVV10": 3.2, "CCSD(T) on a cluster": 0.7, "HSE06-D3(BJ)": 2.8, "rev-vdW-DF2": 3.8, "RPBE": 3.7, "ωB97M-V": 1.1}, "spread_in_decades": 3.1}]}]}, "notes": ["A separate search over sites and conformers found no product of this equation alone that lies more than 0.05 eV below this path's."], "states": {"about": "All of these are r²SCAN+rVV10's, unless a key names another method. An atom's number is its place in the cell, and a bonded neighbour is any atom within about 1.3 times the sum of the covalent radii, which at a saddle can be a mere contact. Energies count from the surface before the step, with any arriving gas far away. An imaginary wavenumber is from DFT's curvature along a direction that the optimiser's model gave, so its size is a lower limit. Stiff vibrations are the harmonic ones above 1300 cm⁻¹, of the atoms around the reacting bonds alone. Bader's charges are left out where their basins were doubtful, and on a slab with covalent bonds between like atoms, where their signs can mislead. Löwdin's are on another scale, and are too positive by the electrons that their orbitals miss, as their mean shows. A slab's gap and edges are those of the whole thin slab at its k-points, surface states and underside included, so they aren't the material's own. Those points omit Γ, so they can overstate even the slab's gap, and serve only to compare states. Where a molecule has no bound empty level, its LUMO is a state of its box. The dipole is the whole cell's, and is positive where its positive end is on top.", "in_order": [{"state": "the surface before the step", "is": "a minimum", "lengths_Å": {"Ge50–Si42": 2.39}, "stiff_vibrations_per_cm": [2177], "bonded_neighbours_Å": {"Si42": "Si49 2.36, Si37 2.36, Si34 2.38, Ge50 2.39", "Ge50": "F81 1.74, F80 1.76, Si47 2.39, Si42 2.39"}, "loewdin_charges_e": {"Si42": -0.02, "Ge50": 1.02, "mean of all atoms": 0.03}, "gap_eV": {"r²SCAN+rVV10": 1.69, "HSE06-D3(BJ)": 2.09}, "band_edges_from_the_vacuum_eV": {"r²SCAN+rVV10": {"highest_filled": -5.41, "lowest_empty": -3.72}, "HSE06-D3(BJ)": {"highest_filled": -5.64, "lowest_empty": -3.55}}, "dipole_e_Å": -0.24}, {"state": "the arriving gas", "is": "a molecule of HF", "lengths_Å": {"F83–H84": 0.92}, "stiff_vibrations_per_cm": [4095], "bonded_neighbours_Å": {"F83": "H84 0.92", "H84": "F83 0.92"}, "loewdin_charges_e": {"F83": -0.46, "H84": 0.53, "mean of all atoms": 0.04}, "homo_lumo_gap_eV": {"r²SCAN+rVV10": 9.73, "HSE06-D3(BJ)": 10.74}}, {"state": "the adsorbed complex", "is": "a minimum off the path, the lowest that was found with the gas whole, which may lie at another site", "energy_eV": -0.47, "lengths_Å": {"F83–H84": 0.94, "H84–F81": 1.6, "F83–F81": 2.53}, "stiff_vibrations_per_cm": [2176, 3597], "bonded_neighbours_Å": {"F81": "Ge50 1.78", "F83": "H84 0.94", "H84": "F83 0.94"}, "loewdin_charges_e": {"F81": -0.47, "F83": -0.48, "H84": 0.48, "mean of all atoms": 0.03}, "gap_eV": {"r²SCAN+rVV10": 1.68, "HSE06-D3(BJ)": 2.08}, "dipole_e_Å": -0.32}, {"state": "the path's start", "is": "a minimum", "energy_eV": -0.17, "lengths_Å": {"Ge50–F83": 3.45, "Si42–H84": 3.26, "F83–H84": 0.93, "Ge50–Si42": 2.4}}, {"state": "the saddle", "is": "a saddle", "energy_eV": 1.43, "lengths_Å": {"Ge50–F83": 1.96, "Si42–H84": 1.79, "F83–H84": 1.17, "Ge50–Si42": 2.94}, "angles_deg": {"H84–F83–Ge50": 78, "Si42–Ge50–F83": 71, "F83–H84–Si42": 168, "Ge50–Si42–H84": 44}, "imaginary_wavenumber_per_cm": 898, "stiff_vibrations_per_cm": [2173], "bonded_neighbours_Å": {"Si42": "H84 1.79, Si37 2.36, Si49 2.37, Si34 2.38, Ge50 2.94", "Ge50": "F80 1.74, F81 1.75, F83 1.96, Si47 2.42, Si42 2.94", "F83": "H84 1.17, Ge50 1.96", "H84": "F83 1.17, Si42 1.79"}, "loewdin_charges_e": {"Si42": -0.12, "Ge50": 1.24, "F83": -0.41, "H84": 0.27, "mean of all atoms": 0.03}, "gap_eV": {"r²SCAN+rVV10": 1.44, "HSE06-D3(BJ)": 1.85}, "dipole_e_Å": -0.36}, {"state": "the path's end", "is": "a minimum", "energy_eV": -0.34, "lengths_Å": {"Ge50–F83": 1.72, "Si42–H84": 1.49, "F83–H84": 2.84, "Ge50–Si42": 3.67}, "stiff_vibrations_per_cm": [2135, 2178], "bonded_neighbours_Å": {"Si42": "H84 1.49, Si37 2.34, Si49 2.35, Si34 2.38", "Ge50": "F83 1.72, F81 1.74, F80 1.74, Si47 2.39", "F83": "Ge50 1.72", "H84": "Si42 1.49"}, "loewdin_charges_e": {"Si42": 0.17, "Ge50": 1.43, "F83": -0.47, "H84": -0.1, "mean of all atoms": 0.03}, "gap_eV": {"r²SCAN+rVV10": 1.78, "HSE06-D3(BJ)": 2.18}, "dipole_e_Å": -0.36}]}, "structures": {"about": "Positions in Å of the reacting groups and the atoms that hold them, with the vacuum along +z. The minima and saddles are r²SCAN+rVV10's. The slab is periodic in its plane, so two bonded atoms may be printed a cell apart.", "the path's start": "Si34 5.48 8.31 12.62; Si37 8.32 5.58 12.42; Si42 6.90 6.83 13.84; Si47 9.82 9.70 13.87; Si49 6.08 5.01 15.10; Ge50 8.22 8.41 15.08; F80 7.12 9.68 15.60; F81 8.70 7.80 16.64; F83 5.14 7.89 16.55; H84 5.40 7.01 16.72", "the saddle": "Si34 5.52 8.31 12.66; Si37 8.32 5.57 12.44; Si42 6.96 6.86 13.87; Si47 9.85 9.75 13.83; Si49 6.01 5.04 15.06; Ge50 8.53 8.69 15.55; F80 7.13 9.67 15.89; F81 9.54 9.04 16.93; F83 7.90 7.19 16.65; H84 7.45 6.93 15.60", "the path's end": "Si34 5.54 8.32 12.64; Si37 8.30 5.50 12.35; Si42 6.96 6.78 13.79; Si47 9.84 9.81 13.89; Si49 6.08 5.07 15.13; Ge50 8.46 9.45 15.80; F80 6.74 9.18 15.70; F81 8.42 11.02 16.56; F83 8.92 8.41 17.09; H84 8.04 7.44 14.57"}, "run_times": ["r²SCAN+rVV10 relaxation, with the learned potential PET-MAD choosing the steps, 12 runs (80 to 84 atoms): 30 to 295 s each on 16 vCPUs (AMD EPYC, Intel Xeon).", "r²SCAN+rVV10 single point, with a search for lower electronic states, 15 runs (80 to 84 atoms): 60 to 126 s each on 16 vCPUs (AMD EPYC, Intel Xeon).", "search for the lowest product with the learned potential PET-MAD and D3(BJ), 2 runs (82 to 84 atoms): 183 to 293 s each on 16 vCPUs (AMD EPYC).", "r²SCAN+rVV10 relaxation of a molecule in the DFT code, with the learned potential PET-MAD choosing the steps (2 atoms): 11 s on 8 vCPUs (AMD EPYC).", "r²SCAN+rVV10 single point of a molecule in the DFT code, with a search for lower electronic states (2 atoms): 17 s on 8 vCPUs (AMD EPYC).", "relaxations with the learned potential PET-MAD and D3(BJ) (82 atoms): 170 s on 8 vCPUs (AMD EPYC).", "search for the step's paths with the learned potential PET-MAD and D3(BJ) (84 atoms): 1,555 s on 16 vCPUs (AMD EPYC).", "starts for a second search with the learned potential PET-MAD and D3(BJ) (84 atoms): 256 s on 8 vCPUs (AMD EPYC).", "searches for saddles and their ends with a learned potential, and not DFT (84 atoms): 18 s on one shared H100.", "single points on a second search's paths with the learned potential PET-MAD and D3(BJ) (84 atoms): 50 s on 4 vCPUs (AMD EPYC).", "r²SCAN+rVV10 search for saddles and their ends in the DFT code, with the learned potential PET-MAD choosing the steps (84 atoms): 984 s on 16 vCPUs (Intel Xeon).", "first guesses at the step's saddles with the learned potential PET-MAD and D3(BJ) (84 atoms): 276 s on 16 vCPUs (AMD EPYC).", "relaxations with a learned potential, and not DFT (84 atoms): 33 s on one shared H100.", "checks of the proposed structures with the learned potential PET-MAD and D3(BJ) (84 atoms): 14 s on 8 vCPUs (Intel Xeon).", "rev-vdW-DF2 single point of a molecule in the DFT code, with a search for lower electronic states (2 atoms): 9 s on 8 vCPUs (AMD EPYC).", "RPBE single point of a molecule in the DFT code, with a search for lower electronic states (2 atoms): 6 s on 8 vCPUs (AMD EPYC).", "HSE06-D3(BJ) single point of a molecule in the DFT code, with a search for lower electronic states (2 atoms): 12 s on 8 vCPUs (AMD EPYC).", "ωB97M-V single point of a molecule in the DFT code, with a search for lower electronic states (2 atoms): 30 s on 8 vCPUs (AMD EPYC).", "rev-vdW-DF2 single point, with a search for lower electronic states (82 atoms): 46 s on 16 vCPUs (AMD EPYC).", "RPBE single point, with a search for lower electronic states (82 atoms): 42 s on 16 vCPUs (AMD EPYC).", "HSE06-D3(BJ) single point, with a search for lower electronic states (82 atoms): 23 s on one H200.", "ωB97M-V single point, with a search for lower electronic states (82 atoms): 57 s on one H200.", "rev-vdW-DF2 single points on 3 structures in the DFT code, with a search for lower electronic states (84 atoms): 257 s on 16 vCPUs (Intel Xeon).", "RPBE single points on 3 structures in the DFT code, with a search for lower electronic states (84 atoms): 210 s on 16 vCPUs (Intel Xeon).", "HSE06-D3(BJ) single points on 3 structures in the DFT code, with a search for lower electronic states (84 atoms): 52 s on one H200.", "ωB97M-V single points on 3 structures in the DFT code, with a search for lower electronic states (84 atoms): 152 s on one H200.", "r²SCAN+rVV10 force constants by finite differences in the DFT code, 4 runs (82 to 84 atoms): 622 to 1,067 s each on 16 vCPUs (AMD EPYC).", "r²SCAN+rVV10 force constants by finite differences in the DFT code (2 atoms): 25 s on 8 vCPUs (AMD EPYC).", "single points of a molecule or a capped cluster in HSE06-D3(BJ), ωB97M-V, r²SCAN+rVV10, in a triple-zeta basis, in the DFT code, 5 runs (2 to 22 atoms): 3 to 32 s each on 8 vCPUs (AMD EPYC, Intel Xeon).", "CCSD(T) of a molecule or a capped cluster in a triple-zeta basis, with MP2 in a quadruple-zeta one, in the DFT code (20 atoms): 115 s on 16 vCPUs (AMD EPYC).", "CCSD(T) of a molecule or a capped cluster in a triple-zeta basis, with MP2 in a quadruple-zeta one, in the DFT code (2 atoms): 4 s on 8 vCPUs (AMD EPYC).", "CCSD(T) of a molecule or a capped cluster in a triple-zeta basis, with MP2 in a quadruple-zeta one, in the DFT code, 3 runs (22 atoms): 50 to 119 s each on 32 vCPUs (AMD EPYC, Intel Xeon)."]}